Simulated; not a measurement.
{"formula": "Pd6Ag5Au", "space_group": "Cmmm", "property": "electric field gradients and quadrupole couplings", "method": {"name": "r²SCAN", "program": "our DFT code", "known_error": "These runs use's own PAW data, which differ from the ground state's."}, "notes": ["The gradients are for atoms at rest. Vzz is the tensor's principal value of largest size. A coupling is the size of eQVzz/h, for the isotope's tabulated quadrupole moment Q (Stone, IAEA, INDC(NDS)-0833, 2021). A site's number counts its element's sites in the structure's order.", "Spin–orbit coupling is left out, which can move the gradients at and beside Au. In our tests it moved some heavy elements' by next to nothing, and Bi's in Bi₂Se₃ by over half."], "caution": "Some of these results are doubtful; see the notes after them.", "structure": {"cell": {"a": 3.992, "b": 11.963, "c": 8.053}, "sites": [["Pd", "4k", 0, 0, 0.25], ["Pd", "8n", 0, 0.3336, 0.2498], ["Ag", "2b", 0.5, 0, 0], ["Ag", "4i", 0, 0.1669, 0], ["Ag", "4j", 0, 0.167, 0.5], ["Au", "2c", 0.5, 0, 0.5]], "relaxed_in": "r²SCAN", "starting_structure": "a calculated one from the Alexandria database"}, "values": {"sites": {"Pd1": {"Vzz_1e21_V_per_m2": -2.33, "asymmetry": 0.62, "isotope": "105Pd", "quadrupole_coupling_size_MHz": 37.1, "highest_NQR_line_MHz": 10.5}, "Pd2": {"Vzz_1e21_V_per_m2": -2.33, "asymmetry": 0.27, "isotope": "105Pd", "quadrupole_coupling_size_MHz": 37.1, "highest_NQR_line_MHz": 11.0}, "Ag1": {"Vzz_1e21_V_per_m2": -1.82, "asymmetry": 0.05}, "Ag2": {"Vzz_1e21_V_per_m2": -1.6, "asymmetry": 0.01}, "Ag3": {"Vzz_1e21_V_per_m2": -0.94, "asymmetry": 0.1}, "Au": {"Vzz_1e21_V_per_m2": -4.41, "asymmetry": 0.13, "Vzz_axis": "along c", "isotope": "197Au", "quadrupole_coupling_size_MHz": 58.4, "highest_NQR_line_MHz": 29.3}}}, "ground_state": {"method": "r²SCAN", "program": "our DFT code", "energy_above_hull_meV_per_atom": 15, "magnetic_order": "none"}, "notes_on_the_results": {"notes": ["By Löwdin's projections in our DFT code, Au's d orbitals hold 9.75 electrons, and dxy + dx²−y² − (dxz + dyz)/2 − dz² is 0.00, with z along the axis of Vzz. These counts move charge from anions to cations, so they compare only between sites with like neighbours, and to about 0.03 electron. A positive imbalance makes Vzz more positive, but uneven p orbitals, which aren't counted, often outweigh it.", "The gradient at Pd1 and Pd2 is what is left of large parts that cancel. In our repeats of gradients over 0.3 × 10²¹ V/m² that passed our other checks, our DFT code's and VASP's sizes differed by over a quarter at 3 of 36 sites of Pd.", "The gradient at Au is less sure than the known error says. Those of linear gold(I) were 11 to 38% too small, and those of square-planar gold(III) up to 1.9 mm/s off, most of all where the measured one is near zero.", "At Pd1, Pd2, Ag1, Ag2 and Ag3, a coarser mesh of k-points may change the gradient by up to a quarter, or by 0.04 × 10²¹ V/m² where it is small.", "The remaining notes are on the crystal's structure and ground state.", "Another structure of this formula, one from OQMD in space group C2/m, lies 13 meV per atom below the crystal."]}, "run_times": {"this_property": ["Our DFT code, r²SCAN single point with electric field gradients (12 atoms, 960 k-points): 47 s on 4 vCPUs (Intel Xeon).", "Our DFT code, r²SCAN single point with electric field gradients on a coarser k-mesh as a check (12 atoms, 432 k-points): 31 s on 4 vCPUs (Intel Xeon).", "Our DFT code, r²SCAN single point (12 atoms, 432 k-points): 86 s on 4 vCPUs (Intel Xeon).", "Together these used 11 vCPU-minutes."]}}